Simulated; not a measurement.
{"formula": "Y6RhZn5", "space_group": "Cmmm", "property": "Bader charges", "method": {"name": "r²SCAN, with Bader's analysis of the density", "program": "our DFT code", "known_error": "In our tests on over 100 crystals, our DFT code's and VASP's mean charges of an element differed by 0.01 e in the median, and by about 0.3 e at most, in perchlorates, where our DFT code's match a calculation with all the electrons."}, "notes": ["Sites are numbered by element in the order of the structure's list, and are given only where an element's atoms differ by 0.05 e or more.", "A Bader charge is not an oxidation state: in a salt it's usually smaller, and in an alloy it also counts how the atoms share the space.", "Our own script averages the atoms' charges, and gives any maximum of the density on a bond between two like atoms of a non-metal or metalloid to those atoms.", "Electrons between the atoms, as in an electride, count as an atom's unless the density has a maximum there."], "structure": {"cell": {"a": 5.001, "b": 14.984, "c": 7.069}, "sites": [["Y", "4k", 0, 0, 0.2427], ["Y", "8n", 0, 0.3375, 0.2464], ["Rh", "2b", 0.5, 0, 0], ["Zn", "2c", 0.5, 0, 0.5], ["Zn", "4i", 0, 0.1725, 0], ["Zn", "4j", 0, 0.1686, 0.5]], "relaxed_in": "r²SCAN", "starting_structure": "a calculated one from the Alexandria database"}, "values": {"mean_charges_e": {"Y": 1.5, "Rh": -2.19, "Zn": -1.37}, "charges_of_unlike_sites_e": {"Zn1": -1.35, "Zn2": -1.33, "Zn3": -1.41}, "mean_basin_volumes_Å3": {"Y": 17.0, "Rh": 31.1, "Zn": 26.4}}, "ground_state": {"method": "r²SCAN", "program": "our DFT code", "energy_above_hull_meV_per_atom": 0, "magnetic_order": "none"}, "run_times": {"this_property": ["Our DFT code, r²SCAN single point with Bader charges (12 atoms, 320 k-points): 47 s on 4 vCPUs (AMD EPYC)."]}}